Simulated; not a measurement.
{"formula": "EuPd2Si2", "space_group": "I4/mmm", "property": "relaxed structure and ground state", "method": {"name": "PBE", "program": "dft", "in_general": "The crystal is relaxed with density functional theory in a plane-wave PAW code, using PBE, a GGA functional, with spin. DFT starts from a learned potential's guess (PET-MAD or PET-OMat) where that lies near the starting structure, and from the starting structure too where the guess goes far. A few collinear magnetic orders are tried wherever a moment survives, and the relaxation keeps the starting symmetry unless such an order lowers it. All this is at 0 K, for perfectly ordered crystals, without zero-point energy, spin–orbit coupling, a Hubbard U or long-range dispersion forces."}, "notes": ["Eu's 4f electrons are in the valence. Functionals often place such levels poorly, and we haven't tested PBE on them."], "values": {"volume_Å3_per_atom": 17.99, "density_g_per_cm3": 7.77, "formation_energy_eV_per_atom": -0.838, "band_gap_eV": 0.0, "magnetic_order": "antiferromagnetic", "net_spin_moment_μB_per_formula_unit": 0.0, "largest_atomic_spin_moment_μB": 6.64}, "structure": {"cell": {"a": 4.237, "c": 10.017}, "sites": [["Eu", "2a", 0, 0, 0], ["Pd", "4d", 0, 0.5, 0.25], ["Si", "4e", 0, 0, 0.3796]], "relaxed_in": "PBE", "starting_structure": "a calculated one from the Materials Project", "before_relaxation": {"space_group": "I4/mmm", "cell": {"a": 4.237, "c": 9.953}, "sites": [["Eu", "2a", 0, 0, 0], ["Pd", "4d", 0, 0.5, 0.25], ["Si", "4e", 0, 0, 0.3785]]}}, "notes_on_the_results": {"notes": ["Relaxed EuPd₂Si₂: space group I4/mmm, 5 atoms in the primitive cell, 17.99 Å³ per atom, 7.77 g/cm³", "Neighbours: Eu has 8 Si at 3.23 Å and 8 Pd at 3.28 Å [2 more Si at 3.80 Å]. Pd has 4 Si at 2.48 Å, 4 Pd at 3.00 Å and 4 Eu at 3.28 Å. Si has 1 Si at 2.41 Å, 4 Pd at 2.48 Å and 4 Eu at 3.23 Å [1 more Eu at 3.80 Å].", "Formation energy: −0.838 eV per atom, from bcc Eu (space group Im-3m, antiferromagnetic in PBE), fcc Pd (space group Fm-3m) and Si (space group Fd-3m).", "Magnetism: antiferromagnetic, with no net moment. Spins are parallel out to 4.24 Å, and opposed in all of the Eu–Eu pairs at 5.84 Å and in none at 5.99 Å. The spins form alternating (001) layers, 5.0 Å apart. The moments within atomic spheres, whose radii are about 0.4 of each atom's shortest bond and so grow with it, are Eu ±6.64 μB.", "This is the lowest state found from four collinear starts. On the structure relaxed from parallel spins, rougher runs with fewer k-points give the states these energies in meV per Eu, by the share of Eu–Eu pairs that are opposed: this order (none at 4.25 Å and all at 5.83 Å), −15.6; all at 4.25 Å and half at 5.83 Å, −8.8; half at 4.25 Å and half at 5.83 Å, −5.3; parallel, 0. With each relaxed and with the full k-points, this state lies 14.4 meV per Eu below parallel spins.", "Band gap (PBE): none, so it is a metal. The density of states at the Fermi level, averaged over about 0.1 eV, is 0.93 per eV per atom."]}, "run_times": {"this_calculation": ["PBE single point, 10 runs (spin-polarised): from 7 s (5 atoms, 128 k-points) to 21 s (10 atoms, 256 k-points, light settings) on 4 vCPUs (AMD EPYC), summing to 2.0 min.", "PBE relaxation (5 atoms, 512 k-points, spin-polarised, 6 steps): 10 s on 4 vCPUs (AMD EPYC).", "PBE relaxation, 2 runs (spin-polarised): 9 s (10 atoms, 486 k-points, 5 steps) and 33 s (5 atoms, 972 k-points, 6 steps) on 16 vCPUs.", "PBE single point with band energies (10 atoms, 486 k-points, bands at 126 k-points, spin-polarised): 9 s on 16 vCPUs (AMD EPYC).", "Together these used 22 vCPU-minutes."]}}